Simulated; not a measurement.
{"material": "amorphous Hf₀.₉Si₀.₁O₂ on Ge₇Sn", "family": "amorphous insulators on silicon, germanium and other cubic channels", "design": {"channel": "Ge7Sn", "host": "Hf", "guest": "Si", "share": 0.1, "nitrogen": 0}, "what": "one cell of amorphous Hf₀.₉Si₀.₁O₂", "formula": "Hf30O66Si3", "method": "Quenched from the melt with the learned potential PET-MAD, which also gave the vibrations, and relaxed with its cell in r²SCAN (our DFT code). The gap with vibrations is from one snapshot, so its difference from the gap at rest is noisy. A gap is at Γ. It passes over one filled level for every 20 anions, and up to as many empty ones that are spread over fewer than ten atoms. The optical permittivity is from r²SCAN in VASP.", "check_against_measurements": {"summary": "This method failed its check, against internal photoemission from one group on 12 channels and photoemission from seven groups on silicon. Between channels, a change in the insulator's conduction edge over the channel's valence edge was 0.68 eV off (root mean square), where 0.5 was allowed and predicting no change gives 0.70. A change of insulator was 0.69 eV off for electrons, against 0.64, and 0.87 for holes, against 0.92. Without silica, both were about twice as far off as predicting no change. Against internal photoemission, the conduction edges of insulators other than silica lay 0.5 eV too low on silicon, on average, and 0.5 eV too high on germanium. Barriers for holes were 0.7 eV too high on average, and Al₂O₃'s and HfO₂'s on silicon 0.9 to 2.3 eV too high. Nine of the alloy channels weren't compared, SiGe among them. The channel's gap, which the barrier for electrons subtracts, is unchecked, as are the density, the permittivity and the bonds.", "properties": {}}, "caveats": ["By our own rule, a cell is partly crystallised if its cations' strongest Bragg peak is over half a perfect crystal's. Glassy ones have 0.15 to 0.4 of it, and some lie between.", "The hybrid's gaps of these glasses can miss those of real films by about 2 eV either way. Silica's is 9.9 eV against a measured 8.9 (Afanas'ev and Stesmans, 2000)."], "quench_ps": 13.8, "partly_crystallised": false, "density_g_cm3": 8.348, "optical_permittivity_zz": 3.948, "gap_ev": {"r2scan": 4.609, "hse06": 5.704, "dielectric_dependent_pbe0": 6.496, "dielectric_dependent_pbe0_with_vibrations": 6.187}, "cations": {"Hf": {"anions_around": 6.267, "median_bond_angstrom": 2.102}, "Si": {"anions_around": 4.0, "median_bond_angstrom": 1.627}}, "largest_force_left_ev_angstrom": 0.03, "structure_from_learned_potential": {"lattice_angstrom": [[10.911, 0.0, 0.0], [0.0, 10.911, 0.0], [0.0, 0.0, 10.911]], "sites_fractional": [["O", 0.0044, 0.3709, 0.5989], ["Hf", 0.0369, 0.9282, 0.9665], ["O", 0.7978, 0.6134, 0.0636], ["O", 0.0497, 0.4332, 0.3706], ["Hf", 0.7557, 0.6799, 0.531], ["Si", 0.9271, 0.6488, 0.1295], ["O", 0.0655, 0.0856, 0.8486], ["Hf", 0.2224, 0.6878, 0.8307], ["O", 0.892, 0.8128, 0.4932], ["O", 0.9061, 0.7052, 0.2634], ["Hf", 0.0664, 0.2602, 0.4651], ["O", 0.1131, 0.7185, 0.5116], ["O", 0.2091, 0.548, 0.9572], ["O", 0.1362, 0.0395, 0.0817], ["O", 0.9831, 0.3692, 0.8333], ["Hf", 0.757, 0.1716, 0.5655], ["Hf", 0.1961, 0.0759, 0.7157], ["Hf", 0.0172, 0.8154, 0.3561], ["O", 0.8404, 0.2047, 0.7296], ["Hf", 0.2882, 0.1614, 0.0134], ["O", 0.1174, 0.2795, 0.0214], ["O", 0.3335, 0.067, 0.8636], ["O", 0.3353, 0.3419, 0.9464], ["Hf", 0.0853, 0.3757, 0.1931], ["O", 0.1563, 0.1344, 0.5527], ["O", 0.1805, 0.9344, 0.3901], ["O", 0.4607, 0.2278, 0.7229], ["O", 0.681, 0.3741, 0.821], ["O", 0.6226, 0.8065, 0.4508], ["O", 0.7203, 0.3554, 0.5745], ["O", 0.9966, 0.2141, 0.2594], ["O", 0.4847, 0.2677, 0.309], ["Hf", 0.7333, 0.4629, 0.9743], ["O", 0.9668, 0.7578, 0.03], ["O", 0.6357, 0.6576, 0.8914], ["O", 0.7179, 0.8603, 0.9724], ["O", 0.0557, 0.6647, 0.7601], ["O", 0.4888, 0.4963, 0.3057], ["O", 0.9146, 0.1538, 0.4808], ["Si", 0.2731, 0.6735, 0.3019], ["Hf", 0.5431, 0.79, 0.0052], ["Hf", 0.9243, 0.2056, 0.8981], ["Hf", 0.4888, 0.0252, 0.7508], ["O", 0.5946, 0.7231, 0.1653], ["O", 0.6105, 0.0305, 0.5945], ["O", 0.1488, 0.7312, 0.2545], ["Hf", 0.5032, 0.1109, 0.2171], ["O", 0.0057, 0.522, 0.1275], ["Hf", 0.3531, 0.3685, 0.6601], ["Hf", 0.1033, 0.524, 0.5343], ["O", 0.3351, 0.7243, 0.6809], ["O", 0.2058, 0.24, 0.3212], ["O", 0.2099, 0.4994, 0.7068], ["O", 0.4625, 0.3861, 0.5124], ["O", 0.6062, 0.618, 0.6164], ["O", 0.8767, 0.0539, 0.0], ["O", 0.6869, 0.5689, 0.3904], ["Hf", 0.9797, 0.793, 0.6608], ["Hf", 0.5241, 0.2988, 0.8836], ["O", 0.7931, 0.7525, 0.701], ["O", 0.4788, 0.195, 0.0422], ["O", 0.2204, 0.2624, 0.7521], ["Hf", 0.6156, 0.3927, 0.4108], ["O", 0.529, 0.9596, 0.0752], ["O", 0.723, 0.2456, 0.3768], ["O", 0.9325, 0.8746, 0.8229], ["O", 0.2675, 0.4206, 0.18], ["Hf", 0.8503, 0.4207, 0.6992], ["Si", 0.6165, 0.9565, 0.4572], ["O", 0.5112, 0.0006, 0.3658], ["O", 0.3656, 0.6499, 0.187], ["O", 0.5489, 0.4451, 0.0198], ["O", 0.3239, 0.087, 0.1851], ["O", 0.5153, 0.8565, 0.8118], ["Hf", 0.506, 0.6554, 0.7554], ["O", 0.7498, 0.0118, 0.424], ["Hf", 0.8396, 0.1167, 0.2977], ["O", 0.8377, 0.5462, 0.8375], ["Hf", 0.5375, 0.6738, 0.3212], ["O", 0.8186, 0.307, 0.0174], ["O", 0.9028, 0.5704, 0.5769], ["O", 0.3674, 0.7563, 0.3927], ["O", 0.3517, 0.9841, 0.6286], ["O", 0.2532, 0.5554, 0.3922], ["Hf", 0.3737, 0.5142, 0.0496], ["Hf", 0.3377, 0.3816, 0.3569], ["Hf", 0.8195, 0.7274, 0.8857], ["Hf", 0.6906, 0.036, 0.0076], ["O", 0.1846, 0.8439, 0.906], ["Hf", 0.2664, 0.8451, 0.5395], ["O", 0.4496, 0.4768, 0.7759], ["O", 0.1262, 0.9083, 0.6524], ["O", 0.6178, 0.1175, 0.8609], ["O", 0.4025, 0.673, 0.9387], ["O", 0.9723, 0.9768, 0.2736], ["Hf", 0.1586, 0.3944, 0.8646], ["O", 0.6964, 0.1017, 0.1804], ["Hf", 0.1499, 0.0669, 0.2624], ["O", 0.2289, 0.3695, 0.515]]}, "structure_after_r2scan": {"lattice_angstrom": [[10.934, 0.191, 0.037], [0.191, 10.868, 0.011], [0.037, 0.011, 10.876]], "sites_fractional": [["O", 0.0063, 0.3679, 0.6023], ["Hf", 0.034, 0.9304, 0.9703], ["O", 0.8057, 0.6118, 0.0615], ["O", 0.0488, 0.4332, 0.3739], ["Hf", 0.7595, 0.683, 0.5297], ["Si", 0.93, 0.6514, 0.1305], ["O", 0.0583, 0.0907, 0.8525], ["Hf", 0.2189, 0.6857, 0.8281], ["O", 0.8907, 0.8185, 0.4947], ["O", 0.9062, 0.7097, 0.2646], ["Hf", 0.0668, 0.2571, 0.468], ["O", 0.1112, 0.7206, 0.5169], ["O", 0.2062, 0.5485, 0.9562], ["O", 0.1417, 0.0377, 0.078], ["O", 0.9781, 0.3575, 0.8357], ["Hf", 0.7587, 0.1689, 0.5559], ["Hf", 0.1947, 0.0747, 0.7238], ["Hf", 0.0153, 0.8203, 0.3561], ["O", 0.839, 0.196, 0.7182], ["Hf", 0.292, 0.1629, 0.0128], ["O", 0.1309, 0.2833, 0.0288], ["O", 0.3364, 0.0641, 0.8632], ["O", 0.3382, 0.3435, 0.9422], ["Hf", 0.0911, 0.3756, 0.1963], ["O", 0.159, 0.1347, 0.56], ["O", 0.1754, 0.9374, 0.3912], ["O", 0.4615, 0.225, 0.7251], ["O", 0.6888, 0.3659, 0.824], ["O", 0.6254, 0.8089, 0.4478], ["O", 0.7199, 0.3544, 0.5737], ["O", 0.0004, 0.2143, 0.2546], ["O", 0.4886, 0.2688, 0.3107], ["Hf", 0.7297, 0.4678, 0.9743], ["O", 0.9681, 0.76, 0.0312], ["O", 0.637, 0.6517, 0.892], ["O", 0.7155, 0.8524, 0.9727], ["O", 0.0447, 0.6717, 0.7704], ["O", 0.4868, 0.5002, 0.3151], ["O", 0.9179, 0.149, 0.4717], ["Si", 0.2736, 0.6732, 0.3017], ["Hf", 0.54, 0.7855, 0.0042], ["Hf", 0.9038, 0.2009, 0.8915], ["Hf", 0.4904, 0.0232, 0.7476], ["O", 0.5944, 0.7144, 0.1625], ["O", 0.6131, 0.0298, 0.5913], ["O", 0.1489, 0.7354, 0.2555], ["Hf", 0.5024, 0.1123, 0.2185], ["O", 0.0152, 0.5264, 0.1302], ["Hf", 0.3517, 0.3682, 0.6641], ["Hf", 0.1004, 0.5241, 0.5327], ["O", 0.3347, 0.7222, 0.6798], ["O", 0.2061, 0.2411, 0.3239], ["O", 0.2042, 0.5019, 0.7106], ["O", 0.4624, 0.3832, 0.5168], ["O", 0.615, 0.6177, 0.6189], ["O", 0.8709, 0.0539, 0.0066], ["O", 0.6885, 0.5702, 0.3909], ["Hf", 0.9783, 0.8028, 0.663], ["Hf", 0.5281, 0.297, 0.8832], ["O", 0.7947, 0.7562, 0.7006], ["O", 0.4819, 0.1928, 0.0403], ["O", 0.2194, 0.2617, 0.7572], ["Hf", 0.6164, 0.397, 0.4141], ["O", 0.5261, 0.955, 0.0781], ["O", 0.7302, 0.2544, 0.3688], ["O", 0.9269, 0.8836, 0.8256], ["O", 0.2726, 0.4204, 0.1829], ["Hf", 0.849, 0.4185, 0.6961], ["Si", 0.6186, 0.9593, 0.4532], ["O", 0.5076, 0.0022, 0.367], ["O", 0.3645, 0.6491, 0.1848], ["O", 0.5472, 0.4439, 0.0184], ["O", 0.3243, 0.0915, 0.185], ["O", 0.5159, 0.8533, 0.8104], ["Hf", 0.5072, 0.6538, 0.7551], ["O", 0.7478, 0.0173, 0.4137], ["Hf", 0.8415, 0.1213, 0.2855], ["O", 0.8363, 0.5432, 0.8326], ["Hf", 0.5387, 0.6746, 0.3215], ["O", 0.8186, 0.312, 0.0242], ["O", 0.9043, 0.5684, 0.5745], ["O", 0.3653, 0.7545, 0.3929], ["O", 0.3527, 0.9807, 0.6298], ["O", 0.2502, 0.556, 0.3928], ["Hf", 0.3699, 0.5132, 0.0467], ["Hf", 0.339, 0.3803, 0.3613], ["Hf", 0.8258, 0.7256, 0.8832], ["Hf", 0.6854, 0.0273, 0.0095], ["O", 0.181, 0.8467, 0.8995], ["Hf", 0.2643, 0.8467, 0.5405], ["O", 0.4522, 0.4763, 0.7732], ["O", 0.125, 0.9124, 0.6544], ["O", 0.6223, 0.1117, 0.8595], ["O", 0.3997, 0.673, 0.9364], ["O", 0.9731, 0.9773, 0.2632], ["Hf", 0.151, 0.3926, 0.8683], ["O", 0.6915, 0.0998, 0.1797], ["Hf", 0.1502, 0.0684, 0.2581], ["O", 0.2297, 0.3681, 0.5185]]}, "run_times": ["r²SCAN and HSE06 on the channel's crystal in our DFT code (8 atoms): 55 s on 16 vCPUs (Intel Xeon).", "melt, quench and vibrations of the glass with PET-MAD, 6 runs (99 atoms): 1,576 to 2,757 s each on 4 vCPUs (AMD EPYC).", "r²SCAN relaxation of the glass in our DFT code, 6 runs (99 atoms): 158 to 299 s each on 16 vCPUs (AMD EPYC, Intel Xeon).", "levels of the glass in our DFT code, once with HSE06 and twice with dielectric-dependent PBE0, 6 runs (99 atoms): 419 to 753 s each on 16 vCPUs (AMD EPYC, Intel Xeon).", "melt and quench of the insulator on the channel with PET-MAD, 10 runs (233 atoms): 817 to 1,363 s each on 16 vCPUs (AMD EPYC, Intel Xeon).", "r²SCAN relaxation of the stack in our DFT code, 10 runs (233 atoms): 381 to 1,244 s each on 16 vCPUs (AMD EPYC, Intel Xeon)."]}